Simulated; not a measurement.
{"formula": "In5GaS6", "space_group": "P2_1/m", "property": "spin–orbit splittings at the band edges", "method": {"name": "r²SCAN with spin–orbit coupling", "program": "dft", "known_error": "In our tests on 11 semiconductors with no atom heavier than tellurium, r²SCAN's split-off energies were typically 5% under the measured ones (in Carrier and Wei, arXiv:cond-mat/0403409), while its gaps are usually too narrow, and its spin splittings have had only one test against measurement (Sakano et al., arXiv:1205.3005)."}, "notes": ["The bands, and so the gap, were made self-consistent with spin–orbit coupling, with no atom moved.", "The crystal has an inversion, which with time reversal keeps every level twofold, so no band's spins are split.", "Coordinates of k are in the reciprocal axes of the conventional cell.", "The remaining notes are on the crystal's structure and ground state.", "The gap in r²SCAN is typically 20 to 30% too narrow, by our tests."], "structure": {"cell": {"a": 8.831, "b": 3.923, "c": 17.421, "beta": 93.78}, "sites": [["In", "2e", 0.0364, 0.25, 0.1251], ["In", "2e", 0.1116, 0.25, 0.6182], ["In", "2e", 0.3124, 0.25, 0.5005], ["In", "2e", 0.657, 0.25, 0.9514], ["In", "2e", 0.7582, 0.25, 0.1863], ["Ga", "2e", 0.3311, 0.25, 0.2907], ["S", "2e", 0.0588, 0.25, 0.3646], ["S", "2e", 0.1649, 0.25, 1.0007], ["S", "2e", 0.3124, 0.25, 0.7326], ["S", "2e", 0.5342, 0.25, 0.087], ["S", "2e", 0.5965, 0.25, 0.5762], ["S", "2e", 0.7945, 0.25, 0.8212]], "relaxed_in": "r²SCAN", "starting_structure": "a guess, made by putting other elements into another crystal's structure, and relaxing or resizing it with learned potentials"}, "values": {"r²SCAN_gap_without_the_coupling_eV": 1.25, "r²SCAN_gap_with_the_coupling_eV": 1.25, "valence_top_at": "zone-boundary point k = (0, 0, 0.5)", "conduction_bottom_at": "near k = (0.33, 0, 0.17)", "valence_spin_splitting_meV": 0, "valence_spin_splitting_coefficient_α_eV_Å": 0, "conduction_spin_splitting_meV": 0, "conduction_spin_splitting_coefficient_α_eV_Å": 0}, "ground_state": {"method": "r²SCAN", "program": "dft", "energy_above_hull_meV_per_atom": 79, "magnetic_order": "none"}, "notes_on_the_results": {"notes": ["Without the coupling, neither edge is a threefold level that lies clear of the other bands, so no split-off energy is given."]}, "run_times": {"this_property": ["r²SCAN+SOC single point with band energies (24 atoms, 16 k-points, with a search for the band edges over many further k-points): 26 s on 16 vCPUs (AMD EPYC)."]}}